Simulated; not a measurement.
{"formula": "MgHfCo2", "space_group": "Fm-3m", "property": "magnetic ground state among collinear orders", "method": {"name": "r²SCAN", "program": "dft", "known_error": "On metals of V to Ni other than oxides and halides in our tests, it told rightly whether a magnet has a net moment or is an antiferromagnet in 82 of 96, made strong magnets' net moments 14% too large on average, and gave moments to 13 of 22 that have no magnetic order. Its competing phases and elements may have used any of our builds. Put on one zero, their energies agreed within 0.13 meV per atom in nine of ten, but about one magnetic run in fifty ended in another state."}, "notes": ["The moments are spins alone, and a site's is that within a sphere whose radius is about 0.4 of its atom's shortest bond.", "The values with spin–orbit coupling rest on a further run, with no atom moved and the spins started along c. All the others leave it out.", "r²SCAN puts the magnetic metals Cr, Fe and Co too low in energy beside many of their compounds, so one that has been made can seem unstable, most of all where that element is among its competing phases.", "Plain r²SCAN's moments in the antiferromagnetic metals that we tested were about right where the measured ones are large, but 1 to 2 μB too high where those are about 2 μB or less. Plain r²SCAN also gives moments, small or large, to many metals that have no magnetic order."], "caution": "Some of these results are doubtful; see the notes after them.", "values": {"magnetic_order": "antiferromagnetic", "kind_of_order_is_decided_in_this_method": true, "net_moment_μB_per_formula_unit": 0.0, "site_moments_μB": {"Co": [1.21, -1.21]}, "with_spin_orbit": {"sizes_of_spin_moments_μB": {"Co": 1.2}}, "without_it_on_the_same_k_points": {"sizes_of_spin_moments_μB": {"Co": 1.21}}, "list_of_orders": [{"order": "the ground state's order (spins opposed in 1/3 of the Co–Co pairs at 3.04 Å)", "energy_meV_per_magnetic_atom": -72}, {"order": "spins opposed in 2/3 of the Co–Co pairs at 3.04 Å (0.6 μB on Co)", "energy_meV_per_magnetic_atom": -6.5}, {"order": "spins opposed in half of the Co–Co pairs at 3.04 Å (0.7 μB on Co)", "energy_meV_per_magnetic_atom": -5.4}, {"order": "parallel spins on Co (0.2 μB on Co)", "energy_meV_per_magnetic_atom": 0}, {"order": "spins opposed in all of the Co–Co pairs at 3.04 Å (0.4 μB on Co)", "energy_meV_per_magnetic_atom": 0.3}]}, "structure": {"cell": {"a": 6.162}, "sites": [["Mg", "4a", 0, 0, 0], ["Hf", "4b", 0.5, 0.5, 0.5], ["Co", "8c", 0.25, 0.25, 0.25]], "relaxed_in": "r²SCAN", "starting_structure": "a calculated one from the Alexandria database"}, "ground_state": {"method": "r²SCAN", "program": "dft", "energy_above_hull_meV_per_atom": 78}, "notes_on_the_results": {"notes": ["By their coarse meshes of k-points, the list's energies can be several meV off.", "Spins are opposed in 1/3 of the Co–Co pairs at 3.08 Å and in 2/3 at 4.36 Å. The spins form alternating (100) layers, 3.1 Å apart.", "This is the lowest state found from eight collinear starts. The list's distances and energies, per Co, are from rougher runs with fewer k-points, on the structure relaxed from parallel spins. With the two compared states relaxed and with the full k-points, this state lies 91 meV per Co below the state whose large Co spins are parallel. The list leaves out the state without moments, which lies at +0.7.", "In its magnetic order, a distortion strains the crystal by up to 1.7%, which is averaged out in the structure that is given."]}}